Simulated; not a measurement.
{"series": "Core levels after adsorption of the carboxylic acids, RCOOH, on bare Ru(0001)", "what_changes": "the group R", "about": "These values are gathered from the members' own records, and the series may have further members that aren't given here. A pair of members is compared in the methods that have both. The methods disagree on it if two put it in opposite orders, each by more than any stated margin, and it's otherwise too close to tell if one is within that margin. Signs are counted likewise. A percentage is null where the mean size is within the margin. Agreement between methods doesn't show that they're right.", "quantities": [{"quantity": "O 1s binding energy from the Fermi level, in eV", "methods_and_checks": ["Plane-wave PAW DFT in VASP 6.6.1, as the difference of total energies with and without a core hole, corrected on a surface for the hole's periodic images. Each functional takes the same structure, which r²SCAN+rVV10 in our DFT code relaxed, mostly from a learned potential's proposal. Each element's binding energies are tied to one measured line, so the functionals' agreement on their size shows little, and it's their changes between members that test them. The runs have a frozen core, and on our test molecules r²SCAN's 2p shifts of Al, Si, P and S were on average 6 to 7% larger than all-electron PySCF's, by up to 0.6 eV, and some metals' were off by as large a share or more. A small shift whose initial- and final-state parts nearly cancel can be off by a larger one. A member with unlike atoms of an element gives the sort that its note names. Unless the quantity names an element, that atom can be of another element from one member to the next, as the one that binds comes first. Outside metals each face has its own zero, its vacuum level, so a change of binding energy between faces includes that of their potentials, and spectra wouldn't show it as it stands. Members can differ in their site and coverage, and their own records have the known errors."], "members": [{"member": "HCOOH", "note": "1s of O in HCOOH, bonded to C, and to Ru of the surface", "r²SCAN": 532.37, "RPBE": 532.25, "PBEsol": 532.34}, {"member": "AcOH", "note": "1s of O in AcOH, bonded to C, and to Ru of the surface", "r²SCAN": 532.27, "RPBE": 532.15, "PBEsol": 532.24}, {"member": "EtCOOH", "note": "1s of O in EtCOOH, bonded to C, and to Ru of the surface; its sort is unchecked against measurements", "r²SCAN": 532.29, "RPBE": 532.17, "PBEsol": 532.27}, {"member": "tBuCOOH", "note": "1s of O in tBuCOOH, bonded to C, and to Ru of the surface; its sort is unchecked against measurements", "r²SCAN": 532.2, "RPBE": 532.09, "PBEsol": 532.19}, {"member": "CF3COOH", "note": "1s of O in CF3COOH, bonded to C, and to Ru of the surface; its sort is unchecked against measurements", "r²SCAN": 530.23, "RPBE": 530.29, "PBEsol": 530.45}], "agreement": {"margin": 0.1, "all methods": {"on_each_member's_sign": {"agree": 5, "disagree": 0}, "on_each_pair's_order": {"agree": 5, "disagree": 0, "too_close_to_tell": 5}}, "RPBE against r²SCAN": {"on_each_member's_sign": {"agree": 5, "disagree": 0}, "on_each_pair's_order": {"agree": 5, "disagree": 0, "too_close_to_tell": 5}, "mean_difference": -0.082, "mean_absolute_difference_as_percent_of_the_mean_size": 0.0, "mean_absolute_difference_in_changes_between_members_as_percent_of_their_mean_size": 8.5}, "PBEsol against r²SCAN": {"on_each_member's_sign": {"agree": 5, "disagree": 0}, "on_each_pair's_order": {"agree": 5, "disagree": 0, "too_close_to_tell": 5}, "mean_difference": 0.026, "mean_absolute_difference_as_percent_of_the_mean_size": 0.0, "mean_absolute_difference_in_changes_between_members_as_percent_of_their_mean_size": 11.9}}}, {"quantity": "shift of the named atom's line from the free molecule's, in eV", "methods_and_checks": ["Plane-wave PAW DFT in VASP 6.6.1, as the difference of total energies with and without a core hole, corrected on a surface for the hole's periodic images. Each functional takes the same structure, which r²SCAN+rVV10 in our DFT code relaxed, mostly from a learned potential's proposal. Each element's binding energies are tied to one measured line, so the functionals' agreement on their size shows little, and it's their changes between members that test them. The runs have a frozen core, and on our test molecules r²SCAN's 2p shifts of Al, Si, P and S were on average 6 to 7% larger than all-electron PySCF's, by up to 0.6 eV, and some metals' were off by as large a share or more. A small shift whose initial- and final-state parts nearly cancel can be off by a larger one. A member with unlike atoms of an element gives the sort that its note names. Unless the quantity names an element, that atom can be of another element from one member to the next, as the one that binds comes first. Outside metals each face has its own zero, its vacuum level, so a change of binding energy between faces includes that of their potentials, and spectra wouldn't show it as it stands. Members can differ in their site and coverage, and their own records have the known errors."], "members": [{"member": "HCOOH", "note": "1s of O in HCOOH, bonded to C, and to Ru of the surface; counted from free HCOOH's O bonded to C", "r²SCAN": -1.46, "RPBE": -1.68, "PBEsol": -1.44}, {"member": "AcOH", "note": "1s of O in AcOH, bonded to C, and to Ru of the surface; counted from free AcOH's O bonded to C", "r²SCAN": -0.87, "RPBE": -1.07, "PBEsol": -0.84}, {"member": "EtCOOH", "note": "1s of O in EtCOOH, bonded to C, and to Ru of the surface; counted from free EtCOOH's O bonded to C; its sort is unchecked against measurements", "r²SCAN": -0.72, "RPBE": -0.92, "PBEsol": -0.68}, {"member": "tBuCOOH", "note": "1s of O in tBuCOOH, bonded to C, and to Ru of the surface; counted from free tBuCOOH's O bonded to C; its sort is unchecked against measurements", "r²SCAN": -0.59, "RPBE": -0.77, "PBEsol": -0.55}, {"member": "CF3COOH", "note": "1s of O in CF3COOH, bonded to C, and to Ru of the surface; counted from free CF3COOH's O bonded to C; its sort is unchecked against measurements", "RPBE": -4.12, "PBEsol": -3.85}]}, {"quantity": "C 1s binding energy from the Fermi level, in eV", "methods_and_checks": ["Plane-wave PAW DFT in VASP 6.6.1, as the difference of total energies with and without a core hole, corrected on a surface for the hole's periodic images. Each functional takes the same structure, which r²SCAN+rVV10 in our DFT code relaxed, mostly from a learned potential's proposal. Each element's binding energies are tied to one measured line, so the functionals' agreement on their size shows little, and it's their changes between members that test them. The runs have a frozen core, and on our test molecules r²SCAN's 2p shifts of Al, Si, P and S were on average 6 to 7% larger than all-electron PySCF's, by up to 0.6 eV, and some metals' were off by as large a share or more. A small shift whose initial- and final-state parts nearly cancel can be off by a larger one. A member with unlike atoms of an element gives the sort that its note names. Unless the quantity names an element, that atom can be of another element from one member to the next, as the one that binds comes first. Outside metals each face has its own zero, its vacuum level, so a change of binding energy between faces includes that of their potentials, and spectra wouldn't show it as it stands. Members can differ in their site and coverage, and their own records have the known errors."], "members": [{"member": "HCOOH", "note": "1s of C in HCOOH, bonded to H and 2 O", "r²SCAN": 287.43, "RPBE": 287.21, "PBEsol": 287.28}, {"member": "AcOH", "note": "1s of C in AcOH, bonded to 2 O and C", "r²SCAN": 287.62, "RPBE": 287.38, "PBEsol": 287.51}, {"member": "EtCOOH", "note": "1s of C in EtCOOH, bonded to 2 O and C; its sort is unchecked against measurements", "r²SCAN": 287.54, "RPBE": 287.31, "PBEsol": 287.43}, {"member": "tBuCOOH", "note": "1s of C in tBuCOOH, bonded to 2 O and C; its sort is unchecked against measurements", "r²SCAN": 287.39, "RPBE": 287.18, "PBEsol": 287.29}, {"member": "CF3COOH", "note": "1s of C in CF3COOH, bonded to 2 O and C, and to Ru of the surface; its sort is unchecked against measurements", "r²SCAN": 286.23, "RPBE": 286.23, "PBEsol": 286.36}], "agreement": {"margin": 0.1, "all methods": {"on_each_member's_sign": {"agree": 5, "disagree": 0}, "on_each_pair's_order": {"agree": 7, "disagree": 0, "too_close_to_tell": 3}}, "RPBE against r²SCAN": {"on_each_member's_sign": {"agree": 5, "disagree": 0}, "on_each_pair's_order": {"agree": 7, "disagree": 0, "too_close_to_tell": 3}, "mean_difference": -0.18, "mean_absolute_difference_as_percent_of_the_mean_size": 0.1, "mean_absolute_difference_in_changes_between_members_as_percent_of_their_mean_size": 17.1}, "PBEsol against r²SCAN": {"on_each_member's_sign": {"agree": 5, "disagree": 0}, "on_each_pair's_order": {"agree": 8, "disagree": 0, "too_close_to_tell": 2}, "mean_difference": -0.068, "mean_absolute_difference_as_percent_of_the_mean_size": 0.0, "mean_absolute_difference_in_changes_between_members_as_percent_of_their_mean_size": 19.5}}}, {"quantity": "shift from the substrate's own line, of a surface atom that the species has changed, in eV", "methods_and_checks": ["Plane-wave PAW DFT in VASP 6.6.1, as the difference of total energies with and without a core hole, corrected on a surface for the hole's periodic images. Each functional takes the same structure, which r²SCAN+rVV10 in our DFT code relaxed, mostly from a learned potential's proposal. Each element's binding energies are tied to one measured line, so the functionals' agreement on their size shows little, and it's their changes between members that test them. The runs have a frozen core, and on our test molecules r²SCAN's 2p shifts of Al, Si, P and S were on average 6 to 7% larger than all-electron PySCF's, by up to 0.6 eV, and some metals' were off by as large a share or more. A small shift whose initial- and final-state parts nearly cancel can be off by a larger one. A member with unlike atoms of an element gives the sort that its note names. Unless the quantity names an element, that atom can be of another element from one member to the next, as the one that binds comes first. Outside metals each face has its own zero, its vacuum level, so a change of binding energy between faces includes that of their potentials, and spectra wouldn't show it as it stands. Members can differ in their site and coverage, and their own records have the known errors."], "members": [{"member": "HCOOH", "note": "3d5/2 of surface Ru bonded to 9 Ru, and to O of the species", "r²SCAN": -0.14, "RPBE": -0.15, "PBEsol": -0.11}, {"member": "AcOH", "note": "3d5/2 of surface Ru bonded to 9 Ru, and to O of the species", "r²SCAN": -0.13, "RPBE": -0.13, "PBEsol": -0.1}, {"member": "EtCOOH", "note": "3d5/2 of surface Ru bonded to 9 Ru, and to O of the species; its sort is unchecked against measurements", "r²SCAN": -0.13, "RPBE": -0.13, "PBEsol": -0.09}, {"member": "tBuCOOH", "note": "3d5/2 of surface Ru bonded to 9 Ru, and to O of the species; its sort is unchecked against measurements", "r²SCAN": -0.12, "RPBE": -0.13, "PBEsol": -0.09}, {"member": "CF3COOH", "note": "3d5/2 of surface Ru bonded to 9 Ru, and to O of the species; its sort is unchecked against measurements", "r²SCAN": -0.19, "RPBE": -0.19, "PBEsol": -0.16}], "agreement": {"margin": 0.1, "all methods": {"on_each_member's_sign": {"agree": 2, "disagree": 0, "too_close_to_tell": 3}, "on_each_pair's_order": {"agree": 0, "disagree": 0, "too_close_to_tell": 10}}, "RPBE against r²SCAN": {"on_each_member's_sign": {"agree": 5, "disagree": 0}, "on_each_pair's_order": {"agree": 0, "disagree": 0, "too_close_to_tell": 10}, "mean_difference": -0.004, "mean_absolute_difference_as_percent_of_the_mean_size": 2.8, "mean_absolute_difference_in_changes_between_members_as_percent_of_their_mean_size": null}, "PBEsol against r²SCAN": {"on_each_member's_sign": {"agree": 2, "disagree": 0, "too_close_to_tell": 3}, "on_each_pair's_order": {"agree": 0, "disagree": 0, "too_close_to_tell": 10}, "mean_difference": 0.032, "mean_absolute_difference_as_percent_of_the_mean_size": 22.5, "mean_absolute_difference_in_changes_between_members_as_percent_of_their_mean_size": null}}}]}